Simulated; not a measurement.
{"formula": "RbSrZnF6", "space_group": "Imma", "property": "Bader charges", "method": {"name": "r²SCAN, with Bader's analysis of the density", "program": "our DFT code", "known_error": "In our tests on over 100 crystals, our DFT code's and VASP's mean charges of an element differed by 0.01 e in the median, and by about 0.3 e at most, in perchlorates, where our DFT code's match a calculation with all the electrons."}, "notes": ["Sites are numbered by element in the order of the structure's list, and are given only where an element's atoms differ by 0.05 e or more.", "A Bader charge is not an oxidation state: in a salt it's usually smaller, and in an alloy it also counts how the atoms share the space.", "Our own script averages the atoms' charges, and gives any maximum of the density on a bond between two like atoms of a non-metal or metalloid to those atoms.", "The remaining notes are on the crystal's structure and ground state.", "r²SCAN can choose the wrong magnetic order, or give one to a crystal that really has none."], "caution": "The crystal's structure or ground state is in some doubt; see the notes after the results.", "structure": {"cell": {"a": 7.675, "b": 7.781, "c": 9.874}, "sites": [["Rb", "4e", 0, 0.25, 0.5918], ["Sr", "4a", 0, 0, 0], ["Zn", "4c", 0.25, 0.25, 0.25], ["F", "4e", 0, 0.25, 0.1723], ["F", "4e", 0, 0.25, 0.8665], ["F", "16j", 0.2099, 0.0794, 0.3804]], "relaxed_in": "r²SCAN", "starting_structure": "a calculated one from the Alexandria database"}, "values": {"mean_charges_e": {"Rb": 0.93, "Sr": 1.73, "Zn": 1.72, "F": -0.73}, "charges_of_unlike_sites_e": {"F1": -0.82, "F2": -0.86, "F3": -0.68}, "mean_basin_volumes_Å3": {"Rb": 26.6, "Sr": 16.7, "Zn": 7.4, "F": 15.9}}, "ground_state": {"method": "r²SCAN", "program": "our DFT code", "energy_above_hull_meV_per_atom": 25, "magnetic_order": "antiferromagnetic"}, "notes_on_the_results": {"notes": ["The remaining notes are on the crystal's structure and ground state.", "Where a spin is spread over several atoms, as here, the gap in r²SCAN was typically about half of HSE06's in our tests."]}, "run_times": {"this_property": ["Our DFT code, r²SCAN single point with Bader charges (18 atoms, 5×5×5 k-mesh, spin-polarised): 49 s on 16 vCPUs (Intel Xeon)."]}}